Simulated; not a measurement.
{"formula": "Zr6C2NSe3", "space_group": "C2/m", "property": "optical response and colour of a metal", "method": {"name": "r²SCAN", "program": "dft", "known_error": "In our tests on 21 metals, its reflectance near 633 nm missed the measured one by 4 percentage points in the median, but by 19 to 28 in copper, TiN and AuAl₂, and in an earlier test by 38 in VN."}, "notes": ["The spectrum is that of independent particles, without local fields or spin–orbit coupling. The free electrons' damping isn't calculated, but taken as 0.1 eV. The transitions between bands are smeared by 0.1 eV, and their lifetimes, which would smooth peaks and dips, are left out.", "A reflectance is a flat surface's at normal incidence, and the colour is that of its mirror reflection in daylight. They and ε are means over polarisations. The film is free-standing and has that mean ε, and the sunlight is AM1.5G. The sphere is far smaller than the wavelength, and a value for a range is a mean over photon energy.", "The lowest plasmon is taken as the first energy at which ε₁ rises through zero with an ε₂ under 2, or under 5 if that zero is sharp. The strongest peak of energy loss can lie far higher. Over 8 eV ε₁ often grazes zero, so the plasmon can be many eV wide, and another zero could have counted. Its energy hasn't been tested against measurement."], "values": {"unscreened_plasma_energy_of_free_electrons_eV": 3.45, "least_unscreened_plasma_energy_over_polarisations_eV": 1.18, "polarisation_of_plasmon_and_onset": "in the direction in which the crystal conducts best", "lowest_plasmon_eV": 19.55, "interband_onset_eV": null, "reflectance_percent": {"450 nm": 37, "550 nm": 38, "633 nm": 47, "650 nm": 48}, "permittivity_at_633_nm": {"ε1": 2.9, "ε2": 8.6}, "interband_ε2": {"0.5 eV": 25, "0.75 eV": 24, "1 eV": 23, "1.25 eV": 21, "1.5 eV": 14, "2 eV": 8.0, "3 eV": 11, "5 eV": 10}, "colour_CIELAB": {"L*": 69, "a*": 5, "b*": 3, "C*": 6}, "sunlight_absorbed_by_an_opaque_piece_percent": 51, "daylight_through_a_10_nm_film_percent": 45, "width_of_hyperbolic_range_eV": 0.07, "absorption_of_a_small_sphere_in_water_um2_per_um3": {"400 to 700 nm": 17, "700 to 1350 nm": 5.6}, "mean_interband_ε2_from_800_to_2500_nm": 21}, "structure": {"cell": {"a": 6.051, "b": 10.475, "c": 6.566, "beta": 107.87}, "sites": [["Zr", "4i", 0.2722, 0, 0.8146], ["Zr", "8j", 0.2287, 0.167, 0.1848], ["C", "4g", 0, 0.3335, 0], ["N", "2a", 0, 0, 0], ["Se", "2d", 0, 0.5, 0.5], ["Se", "4h", 0, 0.1677, 0.5]], "relaxed_in": "r²SCAN", "starting_structure": "a calculated one from the Alexandria database"}, "ground_state": {"method": "r²SCAN", "program": "dft", "energy_above_hull_meV_per_atom": 92, "magnetic_order": "none"}, "notes_on_the_results": {"notes": ["The free electrons' plasma energy is 3.45 eV (4.2 along a, 4.1 along b and 1.2 perpendicular to the ab plane). The plasmon is given for light polarised in the direction in which the crystal conducts best. That polarisation's ε₁ first rises through zero at 2.20 eV, but with an ε₂ of 7.4 that is too damped to count as a plasmon. The lowest zero that is sharp, or has little loss, is the plasmon at 19.55 eV.", "Up to 8 eV, the mean ε₂ of the transitions between bands has local peaks of 12 at 3.6 eV and 11 at 5.2 eV. For light polarised in the direction in which the crystal conducts best, the ε₂ of the transitions between bands is already over 1 at 0.3 eV, the lowest energy that is looked at, so no onset is given. A clear window, in which it stays under 1 just above the plasmon, is looked for only where the plasmon lies under 5 eV.", "At 633 nm, by axis, ε is −3.5 + 8.9i along b, −3.4 + 9.0i along a and 16 + 8.0i perpendicular to the ab plane. Depending on the polarisation, the reflectance runs from 39 to 50%, a contrast of 11 points.", "The absorption of a small sphere of it in water has no strong, clear peak between 0.5 and 5 eV. The sphere's plasmon needs ε₁ near −3.5 and a small ε₂.", "From 0.38 eV to 0.45 eV the crystal is hyperbolic: ε₁ is negative for one polarisation and positive for another, and in both larger in size than ε₂. The loss matters least at 0.40 eV, where ε is −72 + 61i along a and 11 + 9.5i perpendicular to the ab plane. Its lower end is set by the positive ε₁, and just beyond it ε is 9.7 + 10i perpendicular to the ab plane. Its upper end is set by the negative ε₁, and just beyond it ε is −50 + 51i along a."]}, "run_times": {"this_property": ["r²SCAN single point with independent-particle optics (12 atoms, 7×7×7 k-mesh, 158 bands, k·p interpolation between the k-points): 79 s on 16 vCPUs (AMD EPYC)."]}}